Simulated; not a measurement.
{"what": "Modifying a surface, as before an etch: added H, on bare NiSi(010), in the setting Pnma, whose b is the shortest axis", "coverage": "1 H atom in the cell, which is 0.9 per nm², or 1/4 for each (1×1) cell of the unreconstructed face", "series": "The coverage changes, through 1, 4, 8, 12, 16, 24 and 32 in the cell.", "method": "Plane-wave PAW DFT in our DFT code, with a smooth cutoff centred on 570 eV, a shifted 3×3 mesh, a dipole correction, and Gaussian smearing of 0.2 eV, extrapolated to zero. Slabs and gases were relaxed in r²SCAN+rVV10. RPBE and rev-vdW-DF2 are single points on the r²SCAN+rVV10 structures and lattice, and of those only rev-vdW-DF2 has dispersion. The cell keeps the untreated lattice, so a modified layer can be strained. Energies have no zero-point, thermal or spin–orbit terms, and none is a barrier. Each slab's energy had a search for lower electronic states, spin-polarised ones included. Each gas is the lowest of a few shapes, in each functional's own lowest spin, which needn't be the measured ground state.", "starting_surface": "Ni₄₀Si₄₀, over 112.9 Å². The slab was cut from the bulk crystal, with 5 atomic layers. The lowest 2 are held at the bulk's places. This five-layer slab takes a (1×2) distortion of up to 0.5 Å, which is calculated and not a measured one, and an adsorbate can change it.", "search": "Basin hopping with short anneals, on the learned potentials PET-MAD-XS and PET-MAD-S (1.6), which have no spin, tried 5,494 structures, with the added atoms on the surface, in its bonds and beneath it. The lowest structures with other added elements were also tried here, first on a learned potential. The surface's own atoms could move, but none was added or lost. A structure didn't count if a molecule had come off (but for a hydride that hydrogen bonds hold), if two like added atoms had bonded, if one lay among the held atoms, or if it stood over 6 Å above the starting top. DFT calculated 16 of them and relaxed 2, with PET-MAD-S choosing the optimiser's steps. DFT ranked them without spin, apart from the few that had a search for lower states. The lowest in this cell needn't be the real surface's form, nor one that it can reach.", "known_errors": "This surface's values haven't been checked against measurements. On elemental metals, r²SCAN+rVV10 overbound 14 measured adatoms by a mean 12% of their bonds (0.41 eV), and RPBE erred by 5%. Against nine measured enthalpies of reactions among main-group gases, the bare electronic energies were off by a mean 2% (0.16 eV) in r²SCAN+rVV10, 8% in RPBE, 5% in rev-vdW-DF2 and 2% in HSE06. Against four of tungsten's fluorides, which also lack spin–orbit coupling, r²SCAN+rVV10 overbound by a mean 7% (0.9 eV). Removal energies haven't been checked against measurements, and aren't etch rates. They can jump by several eV between coverages, with how well the hole heals. Of about 1,600 whose remaining atoms another calculation also reached, a fifth were over 10% lower with the rest in its lowest known form. RPBE's removal energies can be far below the others'. In one test each on Si, TiN and HfO₂, relaxing the slabs in RPBE at its own volume raised them by 1, 5 and 19% (up to 0.65 eV), which closed under a fifth of that difference. A second search, twice as hard and from another seed, ended over 0.05 eV a cell above or below the first in 3 of 78 plain overlayers, and in 33 of 76 rebuilt layers. Those 33 differed by a median 3% of the mean reaction energy (0.04 eV), and four by over 10%. On the same structures and one k-point, VASP differed from our DFT code by a mean 0.7% in both 173 reaction energies (0.01 eV) and 100 removal energies (0.03 eV).", "lowest_structure_in_r²SCAN+rVV10": "The added atoms lie on the surface, and break none of its back bonds.", "reaction_energies_eV (negative is downhill)": [{"reaction": "1/2 H₂(g) → H(surface)", "mean_from_the_starting_surface": {"r²SCAN+rVV10": -0.67, "RPBE": -0.45, "rev-vdW-DF2": -0.53}, "methods_on_its_sign": "they agree"}, {"reaction": "H(g) → H(surface)", "mean_from_the_starting_surface": {"r²SCAN+rVV10": -3.0, "RPBE": -2.74, "rev-vdW-DF2": -2.96}, "methods_on_its_sign": "they agree"}], "taking_off_an_atom": {"about": "The energy to take one atom of the surface into the gas, alone or with ligands from within 5 Å. PET-MAD-S ranked up to 12 unlike atoms that have enough within that reach, mostly with only their own and the nearest others, and DFT relaxed what the easiest of those left behind. That had no further search, so each value is an upper bound on its reaction's energy in this cell. A lone atom was taken from a modified site. Bonds and moves are net changes, since a like atom can drop into the hole. Only these products were tried.", "from_the_starting_surface": [{"leaves_as": "Ni(g)", "its_unpaired_electrons_in_r²SCAN+rVV10": 2, "energy_eV": {"r²SCAN+rVV10": 5.79, "RPBE": 5.2, "rev-vdW-DF2": 5.89}, "methods_on_the_sign": "they agree", "bonds_cut": {"Ni–Si": 4}, "atoms_tried": 3, "largest_move_of_the_rest_Å": 0.39, "with_the_rest_in_its_lowest_known_form": {"about": "Another calculation reached a lower structure of the remaining atoms, by taking NiO off the surface with added O (1 in the cell). Getting there from this one may take several hops, which weren't calculated.", "energy_eV": {"r²SCAN+rVV10": 5.63, "RPBE": 5.11, "rev-vdW-DF2": 5.75}}}]}, "the_modified_layer": {"about": "All in r²SCAN+rVV10, as means over each group. For the surface's own atoms, two numbers are the values before and after the modification. Bonds are judged by distance. A back bond joins two of the starting surface's atoms, other than H and terminal groups, and counts as broken once it's 25% longer or another atom has gone into it. ICOHP (more negative for a stronger covalent bond, and not a bond energy) and the bond order ICOBI come from our DFT code's own, still provisional projection, and compare only between bonds of the same elements. Bader's charges are left out where their basins are in doubt. Löwdin's depend on the projection, and show only trends.", "added_atoms": [{"atoms": "1 H, bonded to 1 Si", "height_over_those_Å": 1.33, "Bader_charge_e": -0.68, "Löwdin_charge_e": -0.06, "H–Si": {"length_Å": 1.497, "ICOHP_eV": -5.93, "ICOBI": 0.87}}], "lowest_and_highest_added_atom_over_the_starting_top_Å": [1.49, 1.49], "mean_distance_to_the_nearest_like_added_atom_Å": {"H": 10.18}, "the_surface's_atoms": [{"atoms": "1 Si, bonded to 1 H of the added atoms", "rise_Å": 0.16, "Bader_charge_e": [0.27, 0.87], "change_of_Löwdin_charge_e": 0.12, "back_bonds_an_atom": {"before": 5.0, "kept": 5.0}, "kept_back_bonds": {"to": "Ni, Si", "length_Å": [2.349, 2.407], "ICOHP_eV": [-2.53, -2.35], "ICOBI": [0.413, 0.373]}}], "broken_back_bonds_in_the_cell": 0}, "levels_eV": {"work_function_before_and_after": {"r²SCAN+rVV10": [4.78, 4.8], "RPBE": [4.55, 4.57], "rev-vdW-DF2": [4.87, 4.89]}, "its_change": {"r²SCAN+rVV10": 0.01, "RPBE": 0.02, "rev-vdW-DF2": 0.02}}, "other_structures": {"others_that_r²SCAN+rVV10_relaxed_to_within_0.01_to_0.2_eV_a_cell": 0}, "structure": {"about": "Relaxed in r²SCAN+rVV10, in Cartesian Å, and without its 32 deepest atoms.", "cell": [[10.179, 0.0, 0.0], [0.0, 11.095, 0.0], [0.0, 0.0, 26.0]], "added": ["H 4.54 0.65 10.11"], "others": ["Si 4.14 0.09 8.78", "Si 1.60 2.76 8.64", "Ni 10.07 4.19 8.61", "Ni 4.96 4.22 8.61", "Ni 2.45 9.68 8.60", "Si 6.66 2.79 8.58", "Si 9.22 0.00 8.58", "Si 1.73 7.45 8.57", "Si 4.25 6.44 8.57", "Si 9.37 6.41 8.57", "Ni 7.50 9.70 8.56", "Si 6.80 7.46 8.55", "Ni 2.46 4.94 8.51", "Ni 7.56 4.95 8.50", "Ni 4.99 8.91 8.50", "Ni 10.12 8.94 8.48", "Ni 2.57 1.11 7.29", "Ni 7.62 1.10 7.26", "Ni 0.00 1.68 7.25", "Si 5.95 10.59 7.20", "Ni 5.09 1.70 7.19", "Si 8.59 3.32 7.17", "Si 0.97 10.57 7.16", "Si 3.49 3.32 7.16", "Si 0.88 5.15 6.90", "Si 5.96 5.16 6.90", "Si 8.51 8.70 6.90", "Si 3.42 8.70 6.90", "Ni 2.58 6.60 6.61", "Ni 0.04 7.25 6.61", "Ni 7.67 6.60 6.61", "Ni 5.12 7.25 6.60", "Si 1.63 2.19 5.44", "Si 9.25 0.57 5.43", "Si 6.71 2.20 5.42", "Si 4.16 0.57 5.41", "Ni 7.57 10.15 5.39", "Ni 5.01 9.48 5.38", "Ni 2.48 10.15 5.37", "Ni 5.03 3.72 5.36", "Ni 10.12 3.71 5.36", "Ni 10.10 9.47 5.36", "Ni 7.56 4.40 5.35", "Ni 2.47 4.40 5.35", "Si 6.72 8.03 5.19", "Si 1.63 8.02 5.19", "Si 9.27 5.84 5.19", "Si 4.18 5.84 5.18"]}, "run_times": ["r²SCAN+rVV10 relaxation of the starting surface in our DFT code, with other functionals' single points (80 atoms): 3,146 s on 16 vCPUs (Intel Xeon).", "r²SCAN+rVV10 relaxations of a gas in our DFT code, with other functionals' single points, 3 runs (1 to 2 atoms): 29 to 468 s each on 8 vCPUs (AMD EPYC).", "relaxations with the treatment undone, on the learned potential PET-MAD-S (1.6): 19 s on 32 vCPUs (Intel Xeon).", "r²SCAN+rVV10 relaxations of the surfaces that products leave behind, in our DFT code, with other functionals' single points (79 atoms): 815 s on 32 vCPUs (Intel Xeon).", "basin hopping on the learned potentials PET-MAD-XS and PET-MAD-S (1.6), 2 runs (81 atoms): 864 to 873 s each on 16 vCPUs (AMD EPYC, Intel Xeon).", "r²SCAN+rVV10 relaxations of a coverage's candidates in our DFT code, with other functionals' single points (81 atoms): 2,134 s on 32 vCPUs (Intel Xeon).", "relaxations with a learned potential, and not DFT (81 atoms): 1 s on one shared H100.", "a look for atoms to remove, on the learned potential PET-MAD-S (1.6): 2 s on 32 vCPUs (Intel Xeon)."]}